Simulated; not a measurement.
{"formula": "Li(H2SeO3)(HSeO3)", "space_group": "Pc", "property": "the gap and the moments in a hybrid functional", "method": {"name": "a hybrid functional, starting from the crystal as relaxed in r²SCAN", "program": "dft", "settings": {"hybrid": "B3LYP"}, "run_in": "B3LYP", "as_run": ["The DFT code calculated the crystal as relaxed in r²SCAN, with no atom moved, in B3LYP, which has 20% exact exchange at every range, with parameters fitted to molecules."], "in_general": "Bands and any moments are made self-consistent in the hybrid from the ground state's magnetic order, with atoms held and without spin–orbit coupling. The less a crystal screens, the more exact exchange it needs. In our tests against 125 nonmagnetic solids' measured gaps, HSE06 was mostly nearer where PBE0 gave under 5 eV, which averaged 0.5 too wide. PBE0 was nearer above. Beyond 6.5 eV both fell short. The DFT code gives the levels and the moments, and our own scripts find the band edges among them."}, "notes": ["The DFT code calculated the crystal as relaxed in r²SCAN, with no atom moved, in B3LYP, which has 20% exact exchange at every range, with parameters fitted to molecules."], "structure": {"cell": {"a": 5.46, "b": 7.935, "c": 7.137, "beta": 122.91}, "sites": [["Li", "2a", 0, 0.2395, 0], ["H", "2a", 0.0072, 0.392, 0.6063], ["H", "2a", 0.4996, 0.2269, 0.5605], ["H", "2a", 0.9039, 0.1485, 0.3317], ["Se", "2a", 0.33, 0.1008, 0.7752], ["Se", "2a", 0.6149, 0.3935, 0.2282], ["O", "2a", 0.0764, 0.0247, 0.5226], ["O", "2a", 0.171, 0.2724, 0.8038], ["O", "2a", 0.4164, 0.2904, 0.3009], ["O", "2a", 0.5792, 0.2045, 0.7204], ["O", "2a", 0.8094, 0.2291, 0.1973], ["O", "2a", 0.9015, 0.4801, 0.4811]], "relaxed_in": "r²SCAN", "starting_structure": "a measured one, of the deuterated compound, from the Crystallography Open Database"}, "values": {"band_gap_by_B3LYP_in_eV": 6.22}, "notes_on_the_results": {"notes": ["Band gap (B3LYP): 6.22 eV, indirect, from the zone-boundary point k = (0.5, 0, 0) to the zone-boundary point k = (0.5, 0.5, 0). The least direct gap is 6.31 eV, at a point near k = (0.5, 0.33, 0). r²SCAN's own gap is 4.80 eV, and its least direct gap is 4.89 eV. Here k is in the reciprocal axes of the conventional cell."]}, "run_times": {"this_calculation": ["B3LYP single point with band energies (24 atoms, 24 k-points, bands at 5 k-points): 59 s on 16 vCPUs (Intel Xeon)."]}}